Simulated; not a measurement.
{"formula": "CaYNiO4", "space_group": "I4mm", "property": "relaxed structure and formation energy", "method": {"name": "r²SCAN+U (U = 2.4 eV on Ni)", "program": "dft", "known_error": "On oxides and halides with a U in our tests, it missed measured formation enthalpies by 0.03 eV per atom and volumes by 1% on average. Its competing phases and elements may have used any of our builds. Put on one zero, their energies agreed within 0.13 meV per atom in nine of ten, but about one magnetic run in fifty ended in another state."}, "notes": ["A learned potential took the relaxation's first steps, and DFT finished it. No distortion of lower symmetry was looked for, except any that an order of spins or orbitals brings, so the crystal may be unstable against one.", "The hull is built from a list of measured and predicted phases of these elements, in the same method. Most of those were relaxed by a learned potential and then loosely by DFT, which in a few left the potential's cell as it was.", "The energies of the metals with a U, and of O₂, F₂ and Cl₂, each have a shift that is fitted to measured formation enthalpies.", "The states at the Fermi level are averaged over about 0.1 eV.", "A label such as O1 counts that element's sites, in the structure's order.", "The formation energy is relative to fcc Ca, hcp Y (ferromagnetic in r²SCAN, unlike the real metal; the moments lower that metal by about 40 meV per Y atom), Ni's fitted energy and O₂'s fitted energy.", "Our list of phases has no other structure of this formula, so none was compared.", "r²SCAN+U can choose the wrong magnetic order, or give one to a crystal that really has none."], "caution": "Some of these results are doubtful; see the notes after them.", "values": {"formation_energy_eV_per_atom": -2.678, "energy_above_hull_meV_per_atom": 59, "band_gap_eV": 0.0, "states_at_fermi_level_per_eV_per_atom": 0.12, "unenhanced_sommerfeld_coefficient_mJ_per_K2_per_mol_of_atoms": 0.29, "density_g_per_cm3": 5.19, "volume_Å3_per_atom": 11.51, "magnetic_order": "ferromagnetic", "kind_of_order_is_decided_in_this_method": false, "net_moment_μB_per_formula_unit": 1.0, "dimensions_of_bonding": 3, "is_polar": true, "nearest_neighbours_Å": {"Ni–O": 1.86, "Y–O": 2.18, "Ca–O": 2.24}, "neighbours": {"Ca": "9 O (1 at 2.24, 4 at 2.55 and 4 at 2.65 Å)", "Y": "9 O (1 at 2.18, 4 at 2.41 and 4 at 2.64 Å)", "Ni": "6 O (4 at 1.86, 1 at 2.00 and 1 at 2.02 Å) [NiO₆ octahedron, angles 86 to 94°]", "O1": "1 Ni at 2.00 Å, 1 Y at 2.18 Å and 4 Ca at 2.65 Å", "O2": "1 Ni at 2.02 Å, 1 Ca at 2.24 Å and 4 Y at 2.64 Å", "O3": "2 Ni at 1.86 Å (172° apart), 2 Y at 2.41 Å and 2 Ca at 2.55 Å"}, "shortest_distances_of_other_pairs_Å": {"Ca–Ni": 3.07, "Y–Ni": 3.11, "Ca–Y": 3.3, "Ca–Ca": 3.7, "Y–Y": 3.7, "Ni–Ni": 3.7}, "lowest_mixture_of_other_formulas": [{"formula": "Ca3Ni2O6", "space_group": "R-3c", "share_of_atoms": 0.524, "formation_energy_eV_per_atom": -2.285, "structure_is_by_analogy": true}, {"formula": "Y2O3", "space_group": "Ia-3", "share_of_atoms": 0.238, "formation_energy_eV_per_atom": -3.96, "structure_is_from": "the Materials Project"}, {"formula": "YNiO3", "space_group": "Pnma", "share_of_atoms": 0.238, "formation_energy_eV_per_atom": -2.508, "structure_is_from": "the Materials Project"}], "energy_above_that_mixture_meV_per_atom": 59}, "structure": {"cell": {"a": 3.702, "c": 11.752}, "sites": [["Ca", "2a", 0, 0, 0], ["Y", "2a", 0, 0, 0.2805], ["Ni", "2a", 0, 0, 0.637], ["O", "2a", 0, 0, 0.4664], ["O", "2a", 0, 0, 0.8092], ["O", "4b", 0, 0.5, 0.1487]], "relaxed_in": "r²SCAN+U (U = 2.4 eV on Ni)", "before_relaxation": {"source": "a guess, made by putting other elements into a known structure and scaling its cell", "space_group": "I4mm", "cell": {"a": 3.68, "c": 11.878}, "sites": [["Ca", "2a", 0, 0, 0], ["Y", "2a", 0, 0, 0.2793], ["Ni", "2a", 0, 0, 0.6366], ["O", "2a", 0, 0, 0.4686], ["O", "2a", 0, 0, 0.8031], ["O", "4b", 0, 0.5, 0.1457]]}}, "notes_on_the_results": {"notes": ["Through its 9 O, Ca shares faces with 4 Ca, 1 Y and 4 Ni, edges with 4 Y, and corners with 4 Ca, 4 Y and 1 Ni. Through its 9 O, Y shares faces with 1 Ca, 4 Y and 4 Ni, edges with 4 Ca, and corners with 4 Ca, 4 Y and 1 Ni. Through its 6 O, Ni shares faces with 4 Ca and 4 Y, and corners with 1 Ca, 1 Y and 4 Ni (Ni–O–Ni 172°).", "The magnetic order is undecided, since the lowest states are too close to rank with confidence.", "The Ni ions lie on a symmetry axis and, by a rough count from the net moment, may have their d level partly filled, and no run started from a Jahn–Teller distortion that alternates from ion to ion. So r²SCAN+U could have missed a gap that needs such a distortion, or an order of the orbitals or charges.", "Occupations of the d shells' natural orbitals, out of 1 for each spin, with U = 2.4 eV on Ni: Ni, majority 1.00, 0.99 × 2, 0.88, 0.78 and minority 1.00, 0.99 × 2, 0.27, 0.26.", "The electrons with a U may settle in several states, and this is the lowest that a search found in this cell.", "Its electrons could fill whole bands, but these overlap the next by at least 1.61 eV.", "The crystal comes out as a metal with its U, which suits insulators: a U favours moments, and an order of charges or orbitals that would open a gap can be missed."]}, "run_times": {"relaxation_and_ground_state": ["The learned potential PET-OMat, first guess at the structure, which DFT may not use (7 atoms): 10 s on 4 vCPUs (AMD EPYC).", "r²SCAN+U single point, 22 runs: from 5 s (7 atoms, 100 k-points, spin-polarised) to 36 s (14 atoms, 200 k-points, spin-polarised, light settings) on 4 vCPUs (AMD EPYC), summing to 4.7 min.", "r²SCAN+U single point, 3 runs (spin-polarised): from 22 s (14 atoms, 288 k-points, light settings) to 39 s (28 atoms, 144 k-points, light settings) on 16 vCPUs (AMD EPYC), summing to 83 s.", "r²SCAN+U search for the lowest filling of the orbitals, 3 runs (7 atoms, 32 k-points, spin-polarised, light settings): 5 to 13 s each on 4 vCPUs (AMD EPYC), summing to 24 s.", "r²SCAN+U relaxation, 2 runs (spin-polarised, 6 steps): 15 s (7 atoms, 512 k-points) and 37 s (14 atoms, 600 k-points) on 16 vCPUs (AMD EPYC).", "r²SCAN+U single point with band energies (7 atoms, 1,200 k-points, bands at 256 k-points, spin-polarised): 16 s on 16 vCPUs (AMD EPYC).", "r²SCAN+U single point with band energies, 2 runs (7 atoms, 1,200 k-points, spin-polarised): 23 s (bands at 12 k-points) and 26 s (bands at 32 k-points) on 4 vCPUs (AMD EPYC).", "Together these used 64 vCPU-minutes."]}}